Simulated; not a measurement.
{"material": "amorphous In₈₂Si₁₈ oxide", "nominal_atomic_percent": {"In": 31.66, "O": 61.39, "Si": 6.95}, "how_its_cells_were_made": "The learned potential PET-MAD-S 1.6 cooled 6 melts of about 101 atoms (starting temperature 3100 to 3500 K) at 73 to 200 K/ps, with its pressure corrected to DFT's, to 45% of their starting temperature, and then to 300 K in a few ps. VASP, in r²SCAN+rVV10 without spin, then relaxed each glass's atoms and volume at 0 K. Springs kept the hot anions from pairing. So fast a quench leaves more disorder than a real glass has, and the composition may really crystallise or unmix.", "cell": "Number 2 of 6. One cell's values scatter about the glass's.", "atoms_in_the_cell": {"In": 32, "O": 62, "Si": 7}, "structure": {"method": "A learned potential's quench, last relaxed in r²SCAN+rVV10 by our DFT code.", "cubic_cell_side_angstrom": 10.948, "positions_angstrom": {"In": [[10.94, 5.5, 5.26], [7.92, 1.43, 9.06], [4.1, 2.12, 4.49], [1.96, 9.99, 7.92], [4.63, 7.37, 1.04], [0.29, 1.7, 9.1], [9.17, 1.06, 1.06], [6.69, 9.13, 7.19], [2.99, 5.14, 6.22], [3.26, 1.39, 10.78], [9.39, 9.56, 9.89], [4.48, 8.0, 4.49], [8.57, 3.11, 4.23], [4.15, 6.88, 8.74], [9.78, 4.54, 10.14], [6.36, 2.73, 6.76], [4.98, 4.95, 3.17], [7.0, 10.8, 4.4], [4.04, 10.33, 2.34], [9.42, 8.01, 6.46], [10.06, 0.15, 6.36], [2.46, 4.46, 10.15], [9.85, 8.69, 2.67], [1.79, 6.35, 1.61], [0.9, 6.87, 8.73], [5.64, 10.06, 10.37], [7.44, 6.64, 9.03], [7.77, 5.38, 1.5], [1.41, 9.52, 0.34], [6.16, 2.27, 1.91], [0.93, 0.72, 3.1], [1.21, 8.54, 4.72]], "O": [[0.84, 8.12, 1.93], [0.65, 5.57, 10.35], [1.85, 6.56, 5.19], [3.15, 6.39, 10.83], [8.14, 7.37, 2.38], [8.41, 4.79, 8.48], [5.86, 9.31, 5.34], [10.39, 4.19, 3.65], [8.01, 1.58, 2.62], [6.31, 0.21, 7.65], [10.18, 10.17, 0.91], [4.46, 1.83, 6.7], [5.53, 8.67, 2.69], [9.27, 4.36, 5.9], [0.23, 8.54, 9.83], [4.36, 3.03, 2.55], [5.94, 6.46, 4.42], [10.85, 2.13, 2.04], [6.83, 3.52, 0.26], [1.63, 0.04, 9.72], [9.66, 4.31, 1.26], [4.25, 3.38, 10.43], [4.22, 4.11, 5.01], [4.68, 6.62, 6.61], [9.48, 2.25, 10.31], [1.11, 1.28, 7.09], [5.05, 0.67, 0.82], [6.59, 4.64, 6.32], [1.4, 4.38, 1.86], [10.56, 6.45, 7.19], [5.7, 5.38, 9.39], [7.3, 7.07, 6.71], [5.18, 0.59, 3.58], [4.33, 0.45, 9.2], [0.41, 9.37, 6.58], [5.76, 5.76, 1.39], [10.63, 3.6, 8.24], [7.7, 10.88, 10.46], [8.46, 9.87, 5.88], [8.46, 8.47, 8.41], [2.69, 5.34, 8.25], [2.53, 8.07, 8.35], [7.13, 1.82, 5.07], [5.72, 8.31, 8.95], [2.98, 9.32, 3.96], [9.76, 0.22, 8.47], [2.24, 0.25, 1.57], [1.65, 2.62, 10.36], [3.71, 9.18, 0.49], [2.07, 1.62, 4.61], [3.55, 6.62, 2.81], [6.25, 2.75, 8.86], [10.49, 1.79, 5.11], [10.88, 10.1, 3.9], [3.74, 10.27, 6.92], [7.9, 9.83, 2.72], [7.11, 4.12, 3.09], [10.23, 7.48, 4.51], [8.56, 6.23, 10.69], [1.3, 3.8, 5.91], [8.48, 2.4, 7.3], [6.68, 8.55, 0.5]], "Si": [[5.76, 3.83, 10.0], [9.23, 3.86, 7.43], [10.88, 3.78, 2.17], [1.03, 2.23, 5.75], [6.16, 6.11, 5.99], [7.06, 8.57, 2.08], [4.65, 0.45, 7.59]]}}, "density": {"method": "The volume that VASP's r²SCAN+rVV10 gave after the learned potential's quench.", "known_error": "It was 4% from the measured density (root mean square) in 45 oxide glasses and dense films.", "g_per_cm3": 6.15}, "thermal_conductivity": {"method": "Calculated by the harmonic theory of Allen and Feldman, in r²SCAN+rVV10 without spin, by our plane-wave PAW DFT code. That relaxed the cell's atoms again at its volume, to 0.003 eV/Å, and found its force constants by perturbation theory, at 500 eV and Γ. They were interpolated to 4×4×4 wavevectors, with the long-ranged forces of the Born charges. A mode's diffusivity sums its couplings to the others by the heat flux, and we gave that sum's delta function a Gaussian's standard deviation of 1.1 meV, which is four spacings of the lower half of the modes. The modes have Bose–Einstein statistics, and the structure is frozen at every temperature. Anharmonicity, the long free paths of sound waves, any electrons' heat and a film's interfaces are left out.", "known_error": "It usually reads low, and it failed its check on films. For about 55 bulk oxide glasses at room temperature, it gave a median 0.8 of the measured value, and 0.65 to 1.1 for eight in ten. About a quarter of those were measured as diffusivities, which we multiplied by our own heat capacities. For 19 oxide and nitride films the median was 0.8 too, but that range was 0.5 to 1.6, and it predicted the changes between one laboratory's films no better than assuming none. In–Zn and In–Ga–Zn oxides read 0.45 to 0.75, and no oxide of Hf or Zr could be checked. Other temperatures are nearly unchecked, and the cold values can be much lower still, as Si₃N₄'s was at 100 K.", "at_300_k_w_per_m_k": 0.683, "along_x_y_and_z_at_300_k_w_per_m_k": [0.681, 0.724, 0.644], "by_temperature_w_per_m_k": {"100 K": 0.396, "150 K": 0.514, "200 K": 0.593, "250 K": 0.646, "300 K": 0.683, "400 K": 0.728, "500 K": 0.753, "600 K": 0.767}}, "dielectric_response": {"method": "Perturbation theory in r²SCAN+rVV10 by our DFT code, on a shifted 2×2×2 mesh, with the ions' part from the harmonic modes at Γ. One soft mode can dominate that part in a cell.", "known_error": "These weren't themselves checked against measurements. In 356 oxide cells both constants were a median 2% above those of a method in VASP, whose static constant erred by about 25% against measured oxides. That one was 1.6 to 1.8 times too high for five of nine films with much La or Zr, and only 0.4 to 0.6 of the four highest measured constants, those of Nb₂O₅, SrTa₂O₆, LaLuO₃ and a bismuth borate.", "electronic_dielectric_constant": 4.01, "static_dielectric_constant": 14.5, "mean_born_charges_e": {"In": 3.25, "O": -2.05, "Si": 3.29}}, "notes_on_the_results": {"remarks": ["1 of the 6 melts showed Bragg peaks at first, and ended amorphous only when cooled again, faster."]}, "run_times": ["r²SCAN+rVV10 relaxation, perturbation theory with a field and Allen–Feldman sums in our DFT code (101 atoms): 599 s on 16 vCPUs (AMD EPYC)."]}